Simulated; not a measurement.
{"molecule": "SbI2", "what": "The cross section and rate for the ionisation of antimony diiodide by electrons, with its polarisability, in the gas", "formula": "I2Sb", "about": "Each species is calculated as one molecule in vacuum, in its lowest form found. Molecules are chosen to fill series, and some have never been made.", "series": ["The ions of MI2, in the gas", "The ions of SbX2, in the gas", "The ions of SbIₙ, in the gas"], "method": {"structure": "The lowest form found of the neutral, a doublet, from starts that the learned potential OrbMol-v2 proposed. It was relaxed in ωB97X-D3(BJ), in PySCF.", "cross_section": "The binary-encounter-Bethe (BEB) model of Kim and Rudd (Phys. Rev. A 50, 3954), a formula with no fitted constant, on the binding and kinetic energies of Hartree–Fock orbitals from PySCF 2.15.1. Those are in def2-TZVP. The level with the largest share (89%) of the orbital that ωB97X-D3(BJ)'s ion lacks is moved to ωB97M-V's vertical ionisation energy, as is any that lies above that, and the others keep Hartree–Fock's energies, which are often too deep. The rates depend strongly on those levels, so they're rougher than the peak. It's the total over all the ions that a collision gives, but leaves out excitation followed by autoionisation. Orbitals of like energies are listed together. Atoms beyond Ne have that basis uncontracted, and SBKJC core potentials, after Huo and Kim (Chem. Phys. Lett. 319, 576). Ionisation from those cores is left out.", "on_G₀W₀'s_levels": "The same sum, on ωB97X-D3(BJ)'s orbitals in that basis, with their binding energies from PySCF's G₀W₀ (density-fitted, by analytic continuation), and with no level moved. Each estimates a band of the photoelectron spectrum, without spin–orbit coupling, though beyond about 20 eV a real band often breaks up into satellites. Levels that DFT puts deeper than 40 eV only keep DFT's energies, and are marked so. A level's make-up is Löwdin's, in the free atoms' orbitals. Each spin has levels of its own, which only roughly stand for the ion's multiplets.", "dipole_and_polarisability": "ωB97M-V without its VV10 term, in PySCF, with all electrons in x2c-TZVPPall and diffuse functions. The polarisability is the electronic part alone, from the dipole in small static fields."}, "checks_against_measurements": ["On 13 measured peak cross sections of main-group molecules (etchants, CO2 and halides of Si, Ga, Ge and Sn), BEB on Hartree–Fock's levels is off by a mean of 1.54 Å² (20.6%), and it misses the limits that were set beforehand (20% in values, 50% in their differences, and 85% of those with the right sign). Its mean signed error is -9.8%, and its largest is 3.71 Å². Its differences between related molecules are 38% off, and 10 of the 11 that are clearly not zero have the right sign. On those 13, BEB on G₀W₀'s levels is off by 22.7%, and misses the limits too. On 7 more (alcohols, oxides of nitrogen and C2H2), which are too few to judge, the two are off by 12.5% and 20.6%, or 16.1% and 19.5% with a rough value for SiMe4.", "The rates, and the cross sections away from the peak, aren't checked.", "On 240 measured photoelectron bands up to 20 eV, of 50 small closed-shell molecules with no metal (matched in order), G₀W₀ is off by a mean of 0.24 eV (1.6%) and at most 1.0 eV, which passes the limit of 3% that was set beforehand. On 58 measured first bands of closed shells, many with heavy atoms, G₀W₀ is off by a mean of 0.15 eV (1.3%) and at most 0.5 eV, which passes the limit of 3% that was set beforehand. Radicals' aren't checked.", "On 16 measured polarisabilities (of hydrides, halides, three metallocenes and OsO4), ωB97M-V is off by a mean of 0.31 Å³ (3.6%), which passes the limit of 6% that was set beforehand, as do its trends. It had no case like this one, so this counts as unchecked."], "vertical_ionisation_energy_eV": {"ωB97M-V": 7.89, "PBE0-D3(BJ)": 7.75, "r²SCAN-D4": 7.71, "B2GP-PLYP-D3(BJ)": 7.66, "CCSD(T)": 7.67}, "Hartree–Fock_orbitals_[binding_eV,kinetic_eV,electrons]": [[8.5, 13.0, 1, "moved to the ionisation energy"], [9.9, 13.7, 3], [10.1, 13.1, 2], [10.6, 13.1, 1], [10.8, 11.6, 1], [11.7, 11.1, 2], [11.9, 10.4, 1], [12.3, 12.6, 2], [17.6, 9.6, 1], [19.2, 9.8, 1], [24.2, 10.3, 2], [25.2, 8.5, 2]], "BEB_cross_section_Å²": {"8 eV": 0.0197, "10 eV": 0.428, "12 eV": 2.05, "15 eV": 5.27, "20 eV": 9.2, "30 eV": 13.3, "50 eV": 15.3, "70 eV": 14.8, "100 eV": 13.3, "200 eV": 9.5, "500 eV": 5.13, "1000 eV": 3.0}, "its_peak": {"eV": 52, "Å²": 15.3}, "BEB_rate_coefficient_for_Maxwellian_electrons_m³_per_s": {"kT = 2 eV": {"value": 1e-15, "with_the_methods'_highest_and_lowest_ionisation_energies": [1e-15, 1.1e-15]}, "kT = 3 eV": {"value": 6.8e-15, "with_the_methods'_highest_and_lowest_ionisation_energies": [6.8e-15, 7e-15]}, "kT = 5 eV": {"value": 3.5e-14, "with_the_methods'_highest_and_lowest_ionisation_energies": [3.5e-14, 3.6e-14]}, "kT = 10 eV": {"value": 1.4e-13, "with_the_methods'_highest_and_lowest_ionisation_energies": [1.4e-13, 1.5e-13]}}, "on_G₀W₀'s_levels": {"G₀W₀_levels_[binding_eV,kinetic_eV,electrons,make-up]": [[8.0, 13.0, 1, "63% Sb 5p, 36% I 5p"], [9.6, 13.7, 4, "93% I 5p"], [9.8, 13.5, 1, "78% I 5p"], [10.1, 13.3, 1, "100% I 5p"], [10.4, 11.5, 1, "85% I 5p"], [11.2, 11.0, 3, "65% I 5p, 29% Sb 5p"], [11.9, 12.6, 2, "70% I 5p, 24% Sb 5p"], [16.5, 9.9, 1, "59% Sb 5s, 21% I 5p"], [17.3, 10.0, 1, "60% Sb 5s, 21% I 5s"], [21.1, 10.5, 2, "91% I 5s"], [21.9, 8.6, 2, "74% I 5s"]], "BEB_cross_section_Å²": {"8 eV": 0.00088, "10 eV": 0.545, "12 eV": 2.56, "15 eV": 6.03, "20 eV": 10.2, "30 eV": 14.7, "50 eV": 16.6, "70 eV": 16.0, "100 eV": 14.3, "200 eV": 10.1, "500 eV": 5.45, "1000 eV": 3.18}, "its_peak": {"eV": 50, "Å²": 16.6}, "BEB_rate_coefficient_for_Maxwellian_electrons_m³_per_s": {"kT = 2 eV": 1.2e-15, "kT = 3 eV": 7.8e-15, "kT = 5 eV": 4e-14, "kT = 10 eV": 1.6e-13}, "agreement": "Its first level, at 8.00 eV, is within 1% of ωB97M-V's vertical ionisation energy without its spin–orbit shift. Its peak is 8% above that on Hartree–Fock's levels, and its rate at kT = 3 eV is 15% above theirs."}, "in_ωB97M-V": {"dipole_moment_D": 1.59, "mean_polarisability_Å³": 17.2}, "atoms_in_ωB97X-D3(BJ)_Å": "Sb 0.000 0.000 0.000; I -0.236 0.425 2.607; I 2.056 -1.673 0.047", "run_times": ["ωB97X-D3(BJ) relaxations of a neutral species, with its vibrations, and its single points in four functionals and with spin–orbit coupling, and its ions at that structure, its Hartree–Fock orbitals and its dipole in small fields, in PySCF (3 atoms): 353 s on 4 vCPUs (AMD EPYC).", "ωB97X-D3(BJ) single points of a neutral and its cation, with the neutral's Hartree–Fock orbitals and G0W0 levels, in PySCF (3 atoms): 57 s on 4 vCPUs (AMD EPYC)."]}